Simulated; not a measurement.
{"formula": "Mg5HfPd6", "space_group": "Immm", "property": "electric field gradients and quadrupole couplings", "method": {"name": "r²SCAN", "program": "our DFT code", "known_error": "In our tests on 74 crystals, 83 quadrupole couplings of various elements lay typically 10% from the measured ones, and within 25% four times in five, though small ones can be far off."}, "notes": ["The gradients are for atoms at rest. Vzz is the tensor's principal value of largest size. A coupling is the size of eQVzz/h, for the isotope's tabulated quadrupole moment Q (Stone, IAEA, INDC(NDS)-0833, 2021). A site's number counts its element's sites in the structure's order.", "Spin–orbit coupling is left out, which can move the gradients at and beside Hf. In our tests it moved some heavy elements' by next to nothing, and Bi's in Bi₂Se₃ by over half."], "caution": "Some of these results are doubtful; see the notes after them.", "values": {"sites": {"Mg1": {"Vzz_1e21_V_per_m2": -0.33, "asymmetry": 0.05, "Vzz_axis": "along c", "isotope": "25Mg", "quadrupole_coupling_size_MHz": 1.57, "highest_NQR_line_MHz": 0.47}, "Mg2": {"Vzz_1e21_V_per_m2": -0.28, "asymmetry": 0.54, "Vzz_axis": "along a", "isotope": "25Mg", "quadrupole_coupling_size_MHz": 1.36, "highest_NQR_line_MHz": 0.389}, "Mg3": {"Vzz_1e21_V_per_m2": -0.06, "asymmetry": 0.53, "Vzz_axis": "along c", "isotope": "25Mg", "quadrupole_coupling_size_MHz": 0.287, "highest_NQR_line_MHz": 0.082}, "Hf": {"Vzz_1e21_V_per_m2": -3.24, "asymmetry": 0.81, "isotope": "177Hf", "quadrupole_coupling_size_MHz": 264, "highest_NQR_line_MHz": 52.7}, "Pd1": {"Vzz_1e21_V_per_m2": -3.58, "asymmetry": 0.99, "isotope": "105Pd", "quadrupole_coupling_size_MHz": 57.2, "highest_NQR_line_MHz": 15.2}, "Pd2": {"Vzz_1e21_V_per_m2": 6.29, "asymmetry": 0.09, "isotope": "105Pd", "quadrupole_coupling_size_MHz": 100, "highest_NQR_line_MHz": 30.1}}}, "structure": {"cell": {"a": 4.555, "b": 6.321, "c": 13.542}, "sites": [["Mg", "2a", 0, 0, 0], ["Mg", "4i", 0, 0, 0.3307], ["Mg", "4j", 0.5, 0, 0.1666], ["Hf", "2d", 0.5, 0, 0.5], ["Pd", "4h", 0, 0.2487, 0.5], ["Pd", "8l", 0, 0.2527, 0.1647]], "relaxed_in": "r²SCAN", "starting_structure": "a calculated one from the Alexandria database"}, "ground_state": {"method": "r²SCAN", "program": "our DFT code", "energy_above_hull_meV_per_atom": 0, "magnetic_order": "none"}, "notes_on_the_results": {"notes": ["At Mg3, a coarser mesh of k-points changes the gradient by 11%.", "The gradient at Pd1 and Pd2 is what is left of large parts that cancel. In our repeats of gradients over 0.3 × 10²¹ V/m² that passed our other checks, our DFT code's and VASP's sizes differed by over a quarter at 3 of 36 sites of Pd and 12 of 55 of Pt.", "At Hf, Pd1 and Pd2, a coarser mesh of k-points may change the gradient by up to a quarter, or by 0.04 × 10²¹ V/m² where it is small.", "Where the asymmetry is near 1, Vzz's sign and axis say little."]}, "run_times": {"this_property": ["Our DFT code, r²SCAN single point with electric field gradients, 2 runs (12 atoms): 12 s (480 k-points) and 18 s (960 k-points) on 16 vCPUs (AMD EPYC)."]}}